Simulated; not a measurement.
{"material": "amorphous SiO₂/largely crystalline HfO₂ with an oxide layer of 75% Lu and 25% Ge", "family": "dipole layers between amorphous silica and largely crystalline hafnia", "design": {"dopant": "Ge", "codopant": "Lu", "share": 75}, "added_cations_1e14_per_cm2": {"Ge": 1.81, "Lu": 5.44}, "method": "Learned potentials made this structure. NEP89 quenched the two films, and PET-MAD relaxed them, and then, with every mass set to 25 u, melted the middle of the stack at 5000 K, held it at 3200 K for 4.5 ps, cooled it to 1400 K in 9 ps and then to 100 K, and relaxed it. r²SCAN at 500 eV (PAW, Γ point, dipole correction) then relaxed it for up to 12 steps, towards 0.12 eV/Å. Atoms tagged 0 stayed where the potentials put them, and those tagged 2 moved as one body. The undoped stacks' and crystalline oxides' values were calculated beforehand in the DFT code, with the same PAW files. A threshold shift is the vacuum step of a blank, which is the same stack with a layer of HfO₂, less this stack's.", "check_against_measurements": "This method missed its check: for six elements, differences between mean shifts were 0.32 V off, where 0.25 was allowed and predicting no change gives 0.44. That supports a large change's direction, and not its size. The other quantities are unchecked. No measured shift was compared for Ge. No measured shift was compared for Lu.", "limits": "There is no silicon channel, gate metal or fixed charge, and the layer was put at the interface by hand. The potentials have no explicit long-range electrostatics. PET-MAD's energies favour large dipoles more than r²SCAN's do, so it probably exaggerates differences between layers. The slab's free faces can set its gap. The melt's height is fixed by an assumed volume for each oxide, which the added thickness mostly repeats.", "note": "This is one small glass. Its step scatters from glass to glass by 0.6 to 1.2 V, depending on the layer, so only the mean of many is a prediction. A state's shares are as the DFT code divides it among the atoms, and another division would give other shares.", "zero_of_the_shifts": "The blank only adds HfO₂ to HfO₂, which should shift nothing, yet its vacuum step lies 0.26 ± 0.05 V from that of the stack with no layer, for an unknown cause. So the zero of these shifts is unsure by about that much, and those from the blank were mostly more negative than the measured ones. This layer's mean shift is negative from the blank and positive from the stack with no layer, so the calculation doesn't show which way it moves a threshold.", "threshold_shift_of_all_cells_V": {"mean": -0.256, "standard_error": 0.082, "cells": 127, "mean_from_the_stack_with_no_layer": 0.015}, "r2SCAN": {"vacuum_step_hafnia_less_silica_eV": -0.848, "slab_gap_eV": 4.095, "highest_filled_state_shares": {"O": 0.84, "Si": 0.01, "Hf": 0.0, "Lu": 0.15, "Ge": 0.0}, "lowest_empty_state_shares": {"O": 0.46, "Si": 0.02, "Hf": 0.46, "Lu": 0.02, "Ge": 0.03}, "threshold_shift_V": -0.792, "largest_force_left_eV_per_angstrom": 0.12, "dopants": {"Ge": {"effective_coordination_number": 3.97, "oxygen_bond_angstrom": 1.759, "share_of_its_oxygens_on_Si": 0.25, "share_of_its_oxygens_on_Hf": 0.62}, "Lu": {"effective_coordination_number": 4.71, "oxygen_bond_angstrom": 2.142, "share_of_its_oxygens_on_Si": 0.54, "share_of_its_oxygens_on_Hf": 0.5}}, "Si_O_Si_bridges": 39, "oxygens_on_one_Si": 17, "O_O_bonds": 0}, "HSE06_on_that_structure": {"vacuum_step_hafnia_less_silica_eV": -0.947, "slab_gap_eV": 5.196}, "structure_from_the_learned_potentials": {"cell_angstrom": [10.5, 10.5, 29.0], "elements": "O O Si O Si O Si O O O O Si O Si O O Si O O O O O O Si O O O O Si O O O Si Si Si O O Si O O Si O Si O O Si Si O O Si O Si Si O Si Si O O O O O O O O O O O Si O O Si Si O O Hf Hf O O O Hf Hf O O O O Hf Hf O Hf O Hf Hf O O O O O O O Hf Hf O O O O O O O O O Hf Hf O O O Hf Hf O O Hf O Hf O O O O Hf O Hf Hf O Hf Hf O O O O O Hf O Hf O O O O O O O Lu Lu O O Lu O O O Lu Lu Ge O O O Lu Ge O", "tags": "000011001110110101010000001100001000010110110011101011110100011001001010111221221112122122212111212211112111122112121222212221112221122212121221111111111111111111111", "positions_angstrom": [[2.664, 7.051, 7.546], [5.564, 3.476, 8.018], [6.219, 0.589, 7.048], [2.446, 10.055, 8.958], [1.071, 3.29, 14.227], [8.377, 1.082, 10.675], [6.163, 3.412, 6.517], [1.375, 8.033, 5.514], [2.0, 2.129, 14.754], [8.822, 7.183, 10.372], [7.038, 0.0, 12.961], [8.824, 4.387, 7.335], [4.309, 5.262, 13.822], [0.856, 9.536, 15.147], [7.292, 1.156, 8.16], [1.555, 5.077, 11.289], [5.41, 6.345, 6.024], [3.939, 7.043, 9.951], [6.736, 7.254, 5.714], [9.931, 9.416, 9.837], [0.376, 8.959, 7.765], [8.032, 5.595, 8.015], [9.531, 3.603, 8.576], [0.558, 3.048, 8.598], [3.46, 4.846, 8.596], [6.916, 9.828, 6.313], [5.659, 3.265, 12.952], [6.015, 1.268, 10.822], [0.179, 8.973, 6.167], [4.008, 6.889, 5.33], [3.392, 2.081, 8.618], [5.607, 4.732, 5.7], [0.541, 3.864, 11.349], [7.649, 8.38, 6.505], [3.836, 6.4, 8.473], [9.908, 4.815, 6.195], [5.872, 1.86, 6.051], [4.944, 2.51, 11.68], [5.21, 6.528, 7.622], [1.581, 8.127, 10.365], [5.302, 4.09, 14.403], [7.77, 8.082, 8.116], [3.099, 7.796, 11.127], [7.312, 9.303, 10.494], [9.162, 8.438, 5.868], [3.307, 0.58, 7.996], [8.489, 8.551, 9.586], [7.372, 8.427, 17.782], [6.959, 1.991, 15.188], [0.934, 4.253, 6.089], [0.517, 3.014, 12.738], [4.21, 3.451, 8.882], [7.332, 1.841, 9.667], [2.009, 8.551, 18.525], [0.995, 9.225, 9.232], [2.882, 6.002, 13.847], [0.987, 2.714, 5.468], [4.63, 3.508, 10.453], [1.383, 4.032, 7.619], [1.86, 5.415, 5.456], [4.829, 0.07, 7.744], [0.913, 2.825, 10.133], [7.222, 3.356, 9.938], [2.594, 0.757, 6.54], [7.766, 3.491, 6.536], [3.674, 1.694, 12.098], [0.278, 0.039, 5.66], [2.464, 6.873, 5.926], [3.819, 9.104, 11.624], [0.528, 1.597, 7.849], [7.232, 0.148, 11.398], [1.073, 1.298, 6.319], [4.363, 9.228, 17.762], [2.673, 7.011, 15.084], [8.565, 4.761, 19.656], [2.555, 8.702, 23.25], [1.085, 8.705, 21.856], [4.989, 3.345, 20.092], [9.055, 8.713, 21.649], [2.557, 1.7, 23.249], [8.688, 8.347, 19.443], [10.112, 1.84, 17.899], [7.713, 6.485, 19.101], [1.409, 10.454, 23.67], [7.734, 10.149, 19.694], [2.556, 5.198, 23.247], [10.473, 3.452, 22.134], [7.448, 1.524, 17.857], [7.81, 5.204, 23.234], [3.854, 6.951, 23.619], [5.219, 6.953, 22.144], [3.642, 1.846, 19.48], [3.853, 10.451, 23.624], [0.273, 8.061, 15.652], [7.691, 3.135, 19.997], [10.005, 10.37, 15.502], [9.056, 1.703, 21.652], [9.853, 9.075, 18.009], [1.088, 5.201, 21.851], [5.217, 10.452, 22.146], [1.192, 5.247, 19.187], [2.468, 0.109, 19.926], [4.988, 0.035, 19.969], [2.86, 6.148, 18.229], [3.802, 8.706, 21.664], [4.894, 1.753, 17.756], [10.335, 6.732, 19.929], [5.045, 7.075, 16.578], [2.648, 3.873, 19.447], [6.331, 8.704, 21.85], [5.22, 3.452, 22.143], [4.344, 5.145, 19.388], [5.779, 4.761, 17.992], [6.333, 1.701, 21.857], [6.494, 4.71, 15.363], [10.474, 6.953, 22.132], [3.653, 8.952, 19.644], [9.106, 6.956, 23.602], [6.663, 10.45, 23.668], [7.808, 8.704, 23.235], [9.059, 5.205, 21.649], [6.398, 3.001, 16.88], [1.409, 3.453, 23.67], [9.104, 10.455, 23.612], [3.805, 1.699, 21.663], [7.095, 9.792, 15.715], [1.099, 10.428, 18.414], [4.697, 0.237, 14.63], [7.811, 1.702, 23.239], [10.471, 10.455, 22.136], [3.853, 3.448, 23.619], [3.2, 7.767, 16.872], [8.684, 1.432, 19.487], [6.333, 5.204, 21.849], [6.664, 3.456, 23.665], [1.412, 6.95, 23.665], [4.784, 7.05, 20.006], [9.104, 3.454, 23.605], [8.84, 8.858, 16.262], [3.805, 5.199, 21.663], [6.759, 6.36, 17.054], [1.087, 1.704, 21.854], [6.665, 6.954, 23.663], [10.316, 0.154, 19.989], [9.621, 4.654, 11.123], [1.712, 4.849, 14.206], [8.434, 6.852, 15.984], [2.095, 9.842, 16.229], [6.229, 10.291, 18.093], [10.31, 6.053, 15.218], [1.406, 9.671, 13.66], [2.285, 1.538, 17.929], [7.968, 5.24, 10.025], [8.364, 4.067, 17.453], [2.679, 6.917, 12.469], [9.971, 6.582, 13.367], [0.149, 6.656, 11.533], [3.228, 10.449, 13.063], [9.945, 3.337, 17.025], [0.395, 4.823, 17.43], [10.266, 3.56, 15.267], [10.364, 3.817, 19.92], [3.399, 1.381, 16.125], [6.458, 0.452, 14.603], [4.595, 3.138, 15.531]]}, "structure_after_r2SCAN": {"cell_angstrom": [10.5, 10.5, 29.0], "elements": "O O Si O Si O Si O O O O Si O Si O O Si O O O O O O Si O O O O Si O O O Si Si Si O O Si O O Si O Si O O Si Si O O Si O Si Si O Si Si O O O O O O O O O O O Si O O Si Si O O Hf Hf O O O Hf Hf O O O O Hf Hf O Hf O Hf Hf O O O O O O O Hf Hf O O O O O O O O O Hf Hf O O O Hf Hf O O Hf O Hf O O O O Hf O Hf Hf O Hf Hf O O O O O Hf O Hf O O O O O O O Lu Lu O O Lu O O O Lu Lu Ge O O O Lu Ge O", "tags": "000011001110110101010000001100001000010110110011101011110100011001001010111221221112122122212111212211112111122112121222212221112221122212121221111111111111111111111", "positions_angstrom": [[2.664, 7.051, 7.546], [5.564, 3.476, 8.018], [6.219, 0.589, 7.048], [2.446, 10.055, 8.958], [1.24, 3.163, 14.066], [8.455, 1.084, 10.593], [6.163, 3.412, 6.517], [1.375, 8.033, 5.514], [2.197, 1.969, 14.485], [8.904, 7.179, 10.326], [7.24, -0.033, 12.883], [8.824, 4.387, 7.335], [4.483, 5.261, 13.636], [0.98, 9.482, 14.905], [7.292, 1.156, 8.16], [1.625, 5.021, 11.198], [5.41, 6.345, 6.024], [3.99, 7.074, 9.921], [6.736, 7.254, 5.714], [9.963, 9.42, 9.839], [0.376, 8.959, 7.765], [8.032, 5.595, 8.015], [9.531, 3.603, 8.576], [0.558, 3.048, 8.598], [3.46, 4.846, 8.596], [6.916, 9.828, 6.313], [5.796, 3.22, 12.847], [6.091, 1.256, 10.78], [0.179, 8.973, 6.167], [4.008, 6.889, 5.33], [3.392, 2.081, 8.618], [5.607, 4.732, 5.7], [0.59, 3.827, 11.29], [7.649, 8.38, 6.505], [3.836, 6.4, 8.473], [9.908, 4.815, 6.195], [5.872, 1.86, 6.051], [5.03, 2.496, 11.604], [5.21, 6.528, 7.622], [1.635, 8.134, 10.328], [5.454, 4.089, 14.264], [7.77, 8.082, 8.116], [3.155, 7.838, 11.089], [7.356, 9.289, 10.445], [9.162, 8.438, 5.868], [3.307, 0.58, 7.996], [8.534, 8.542, 9.559], [7.554, 8.373, 17.581], [7.107, 2.007, 15.02], [0.934, 4.253, 6.089], [0.568, 2.925, 12.629], [4.21, 3.451, 8.882], [7.376, 1.856, 9.638], [2.202, 8.523, 18.278], [1.01, 9.233, 9.224], [3.011, 5.905, 13.689], [0.987, 2.714, 5.468], [4.689, 3.536, 10.425], [1.383, 4.032, 7.619], [1.86, 5.415, 5.456], [4.829, 0.07, 7.744], [0.947, 2.769, 10.101], [7.248, 3.363, 9.911], [2.594, 0.757, 6.54], [7.766, 3.491, 6.536], [3.734, 1.703, 11.964], [0.278, 0.039, 5.66], [2.464, 6.873, 5.926], [3.88, 9.141, 11.58], [0.528, 1.597, 7.849], [7.33, 0.142, 11.324], [1.073, 1.298, 6.319], [4.531, 9.229, 17.511], [2.732, 6.858, 14.959], [8.76, 4.716, 19.424], [2.786, 8.66, 23.005], [1.315, 8.663, 21.611], [5.197, 3.308, 19.85], [9.286, 8.671, 21.404], [2.788, 1.658, 23.004], [8.902, 8.317, 19.236], [10.306, 1.754, 17.704], [7.925, 6.462, 18.926], [1.64, 10.411, 23.425], [7.928, 10.11, 19.483], [2.787, 5.156, 23.002], [10.703, 3.409, 21.889], [7.648, 1.503, 17.658], [8.04, 5.162, 22.989], [4.085, 6.909, 23.374], [5.45, 6.911, 21.899], [3.843, 1.824, 19.264], [4.084, 10.409, 23.38], [0.438, 8.033, 15.5], [7.888, 3.101, 19.781], [10.126, 10.321, 15.233], [9.286, 1.661, 21.407], [10.026, 9.074, 17.784], [1.318, 5.159, 21.606], [5.448, 10.41, 21.901], [1.407, 5.2, 18.987], [2.664, 0.07, 19.697], [5.193, -0.014, 19.74], [3.057, 6.108, 18.025], [4.032, 8.664, 21.419], [5.097, 1.725, 17.553], [10.569, 6.708, 19.691], [5.214, 7.049, 16.349], [2.854, 3.82, 19.238], [6.562, 8.662, 21.605], [5.451, 3.41, 21.898], [4.544, 5.118, 19.172], [6.009, 4.76, 17.805], [6.564, 1.659, 21.612], [6.668, 4.704, 15.181], [10.705, 6.911, 21.887], [3.853, 8.934, 19.403], [9.337, 6.914, 23.357], [6.894, 10.408, 23.423], [8.039, 8.662, 22.99], [9.29, 5.162, 21.404], [6.594, 2.991, 16.722], [1.64, 3.411, 23.425], [9.335, 10.413, 23.367], [4.036, 1.657, 21.418], [7.235, 9.797, 15.596], [1.286, 10.402, 18.202], [4.864, 0.238, 14.465], [8.041, 1.659, 22.994], [10.702, 10.413, 21.892], [4.084, 3.406, 23.374], [3.37, 7.725, 16.654], [8.876, 1.384, 19.28], [6.564, 5.162, 21.604], [6.895, 3.414, 23.42], [1.642, 6.908, 23.42], [4.996, 7.019, 19.758], [9.335, 3.412, 23.36], [9.002, 8.825, 16.056], [4.036, 5.156, 21.418], [6.939, 6.37, 16.863], [1.318, 1.662, 21.61], [6.896, 6.912, 23.418], [10.515, 0.087, 19.77], [9.68, 4.632, 11.082], [1.907, 4.698, 14.025], [8.624, 6.809, 15.8], [2.272, 9.83, 15.911], [6.43, 10.25, 17.869], [10.538, 6.006, 15.127], [1.452, 9.516, 13.384], [2.461, 1.518, 17.72], [7.99, 5.244, 10.05], [8.587, 4.025, 17.252], [2.762, 6.878, 12.366], [10.078, 6.49, 13.282], [0.251, 6.633, 11.456], [3.257, 10.513, 13.011], [10.154, 3.265, 16.859], [0.612, 4.756, 17.23], [10.478, 3.424, 15.124], [10.568, 3.766, 19.682], [3.606, 1.356, 15.956], [6.62, 0.456, 14.475], [4.723, 3.168, 15.393]]}, "run_times": ["melt and quench of 2 cells with the learned potential PET-MAD, 64 runs (165 atoms): 2,014 to 6,081 s each on 4 vCPUs (AMD EPYC, Intel Xeon).", "r²SCAN relaxation, 128 runs (165 atoms): 111 to 1,196 s each on 16 vCPUs (AMD EPYC, Intel Xeon).", "HSE06 single point, 4 runs (165 atoms): 721 to 975 s each on 16 vCPUs (AMD EPYC, Intel Xeon)."]}